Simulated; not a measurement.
{"formula": "K3TaPo2Se2", "space_group": "Fmm2", "property": "relaxed structure and formation energy", "method": {"name": "r²SCAN+rVV10", "program": "our DFT code", "known_error": "On compounds with a large volume per atom in our tests, it missed measured formation enthalpies by 0.06 eV per atom and volumes by 1.7% on average."}, "notes": ["A learned potential took the relaxation's first steps, and DFT finished it. No distortion of lower symmetry was looked for, except any that an order of spins or orbitals brings, so the crystal may be unstable against one.", "The values with spin–orbit coupling rest on a further run, with no atom moved. All the others leave it out. In our tests on six compounds, our DFT code and VASP differed by 0.01 eV per atom on average in the coupling's effect on the formation energy.", "The hull is built from a list of measured and predicted phases of these elements, in the same method. Most of those were relaxed by a learned potential and then loosely by DFT, which in a few left the potential's cell as it was.", "In our tests the cohesive energies of 22 transition metals missed by 0.4 eV per atom on average, and a compound carries its elements' errors in proportion.", "Without spin–orbit coupling, which lowers free atoms of Tl, Pb, Bi and Po, the cohesive energy is too high.", "The density takes Po's mass number as 209.", "A label such as K1 counts that element's sites, in the structure's order.", "Our list of phases has no other structure of this formula, so none was compared.", "Nearly all the compounds of Po from which the hull is built are copies of like elements' compounds, so a missing competing phase is likelier than usual.", "Polonium has no stable isotope, so this crystal is radioactive.", "Without spin–orbit coupling, the gap in r²SCAN+rVV10 of a compound of Pb, Bi or Po can be far wider than the real one, as it is in PbTe and Bi₂Te₃.", "With spin–orbit coupling a gap in r²SCAN+rVV10 is usually too narrow, so it needn't be nearer the real one than the gap without."], "structure": {"cell": {"a": 11.049, "b": 12.301, "c": 8.581}, "sites": [["K", "4a", 0, 0, 0], ["K", "8b", 0.25, 0.25, 0.0915], ["Ta", "4a", 0, 0, 0.5222], ["Po", "8c", 0, 0.1841, 0.3432], ["Se", "8d", 0.1752, 0, 0.6829]], "relaxed_in": "r²SCAN+rVV10", "before_relaxation": {"source": "a guess, made by putting other elements into another crystal's structure, with its cell estimated from like compounds, by learned potentials and a fit to DFT's volumes", "space_group": "Fmm2", "cell": {"a": 11.124, "b": 12.518, "c": 8.586}, "sites": [["K", "4a", 0, 0, 0], ["K", "8b", 0.25, 0.25, 0.0912], ["Ta", "4a", 0, 0, 0.5201], ["Po", "8c", 0, 0.1803, 0.343], ["Se", "8d", 0.1744, 0, 0.6811]]}}, "values": {"formation_energy_eV_per_atom": -0.993, "energy_above_hull_meV_per_atom": 38, "cohesive_energy_eV_per_atom": 3.67, "band_gap_eV": 1.53, "gap_is_direct": true, "least_direct_gap_eV": 1.53, "density_g_per_cm3": 4.98, "volume_Å3_per_atom": 36.44, "magnetic_order": "none", "formation_energy_with_spin_orbit_eV_per_atom": -0.953, "band_gap_with_spin_orbit_eV": 1.21, "least_direct_gap_with_spin_orbit_eV": 1.21, "dimensions_of_bonding": 3, "is_polar": true, "nearest_neighbours_Å": {"Ta–Se": 2.38, "Ta–Po": 2.74, "K–Se": 3.28}, "neighbours": {"K1": "4 Se (2 at 3.34 and 2 at 3.92 Å) and 2 Po at 3.71 Å", "K2": "2 Se at 3.28 Å (152° apart) [2 more Se at 4.74 Å]", "Ta": "2 Se at 2.38 Å (109° apart) and 2 Po at 2.74 Å", "Po": "1 Ta at 2.74 Å", "Se": "1 Ta at 2.38 Å and 4 K (2 at 3.28, 1 at 3.34 and 1 at 3.92 Å)"}, "shortest_distances_of_other_pairs_Å": {"K–Po": 3.58}, "lowest_mixture_of_other_formulas": [{"formula": "KTa2Se4", "space_group": "P-6m2", "share_of_atoms": 0.438, "formation_energy_eV_per_atom": -1.128, "structure_is_from": "our own calculations"}, {"formula": "KPo", "space_group": "Pbam", "share_of_atoms": 0.312, "formation_energy_eV_per_atom": -0.887, "structure_is_by_analogy": true}, {"formula": "K5Po3", "space_group": "I4/mcm", "share_of_atoms": 0.25, "formation_energy_eV_per_atom": -1.041, "structure_is_by_analogy": true}], "energy_above_that_mixture_meV_per_atom": 38}, "notes_on_the_results": {"notes": ["The formation energy is relative to bcc K, bcc Ta, simple cubic Po and trigonal Se.", "The relaxed crystal is itself among the listed phases, one built by analogy with a form of K₃TaTe₂Se₂.", "No moments survive from a start with parallel spins.", "The band gap is direct, at the zone-boundary point k = (0, 0, 1). Here k is in the reciprocal axes of the conventional cell."]}, "run_times": {"relaxation_and_ground_state": ["The learned potential PET-MAD, first guess at the structure, which DFT may not use (8 atoms): 11 s on 4 vCPUs (AMD EPYC).", "Our DFT code, r²SCAN+rVV10 single point, 2 runs (8 atoms): 35 s (3×3×3 k-mesh) and 93 s (32 k-points, spin-polarised) on 4 vCPUs (Intel Xeon).", "Our DFT code, r²SCAN+rVV10 relaxation (8 atoms, 32 k-points, 15 steps): 8.9 min on 4 vCPUs (Intel Xeon).", "Our DFT code, r²SCAN+rVV10 relaxation (8 atoms, 189 k-points, 2 steps): 50 s on 16 vCPUs (Intel Xeon).", "Our DFT code, r²SCAN+rVV10 single point with band energies, 2 runs (8 atoms, 32 k-points): 35 s (bands at 4 k-points) and 56 s (bands at 51 k-points) on 4 vCPUs (Intel Xeon).", "Our DFT code, r²SCAN+rVV10+SOC single point with band energies, 2 runs (8 atoms, 3×3×3 k-mesh): 27 s (bands at 9 k-points) and 4.4 min (with a search for the band edges over many further k-points) on 16 vCPUs.", "Together these used 2.4 vCPU-hours."]}}